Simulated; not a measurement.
{"formula": "BaZnO2", "space_group": "P3_121", "property": "point defect", "of": {"defect": "Li on Zn's site"}, "method": {"name": "DD-RSH-CAM supercell at one k-point, with the atoms held where r²SCAN left them after a search in PBEsol, and corrected for its size", "program": "VASP 6.6.1, with our DFT code for the band gap and the permittivities, and pydefect 0.10.1 for the correction", "known_error": "Four deep acceptors' levels were 0.4 to 1.2 eV deeper than measured."}, "notes": ["Charges from +1 to −1 were calculated, in a supercell of 72 atoms whose images lie 10.2 Å apart. There, at one mean-value k-point, away from Γ, VASP relaxed eight defect structures with PBEsol, and then, with r²SCAN, the best at each charge that the defect held. A relaxation stops, often at its first step in the second functional, once it is predicted to gain under 4 meV more in the first or 8 meV in the second, and that gain is counted. One that runs out of steps may have up to 50 meV left. The size correction (after Kumagai and Oba) uses a static permittivity of 13.2 to 14.4 by axis.", "VASP then ran DD-RSH-CAM on four of the defect's structures and on the perfect cell, with the atoms held. Those are the states that were stable in r²SCAN or might become so, and the hybrid hasn't tested any other charge. The valence-band top is the perfect cell's highest level, moved by r²SCAN's step from its k-point to the true top, and the gap of 5.4 eV is DD-RSH-CAM's by our DFT code. DD-RSH-CAM's share of exact exchange falls from 100% at short range to 26% at long range, which is the inverse of the crystal's electronic permittivity, and is half way between at 0.4 Å.", "This Li has no valence electron left to give once the defect's charge is −1, so at +1 the further holes are on the host's atoms, some of which may have formed a new bond. Only the nearest neighbours are listed, so longer bonds may be left out.", "In our tests on nine oxides of Zn, Cd or main-group metals, DD-RSH-CAM's gap was always wider than the measured one, by 0.7 eV on average. So this gap may be too wide, and levels may lie nearer one edge or both than is given.", "The remaining notes are on the crystal's structure and ground state.", "The gap in r²SCAN is typically 20 to 30% too narrow, by our tests."], "caution": "Some of these results are doubtful; see the notes after them.", "values": {"host_band_gap_eV": 5.44, "stable_charges": [1, -1], "further_charges_may_be_stable": true, "transition_levels": [{"charges": "+1/-1", "above_valence_band_eV": 1.67, "below_conduction_band_eV": 3.77}]}, "structure": {"cell": {"a": 5.88, "c": 6.729}, "sites": [["Ba", "3a", 0.3458, 0, "1/3"], ["Zn", "3b", 0.4162, 0, "5/6"], ["O", "6c", 0.1269, 0.7035, 0.9592]], "relaxed_in": "r²SCAN", "starting_structure": "a measured one from the Crystallography Open Database"}, "ground_state": {"method": "r²SCAN", "program": "our DFT code", "energy_above_hull_meV_per_atom": 0, "magnetic_order": "none"}, "notes_on_the_results": {"notes": ["As the Fermi level rises through the gap, the defect's charge goes from +1 to −1. (+1/−1) lies 1.67 eV above the valence-band top and 3.77 eV below the conduction-band bottom. It takes more than one electron at once, but there the charge 0 lies 0.07 eV higher, so near that a negative U isn't shown.", "Counting from the valence-band top, the study from r²SCAN's energies, in HSE06's gap of 3.9 eV, has (+1/0) unsettled at 0.00 eV; (0/−1) at 0.82 eV. That puts (0/−1) 3.12 eV below HSE06's conduction-band bottom. That study's energy at a charge of 0 isn't plain r²SCAN's, whose self-interaction tends to spread a carrier. The trapped hole's energy is taken from its orbital, as calculated in the same structure without that carrier.", "At a charge of −1, it has 4 O at 1.92 to 2.03 Å, where Zn had 4 O at 1.92 to 2.02 Å. At a charge of +1, it has 4 O at 1.82 to 1.94 Å, where Zn had 4 O at 1.92 to 2.02 Å, and lies 0.3 Å off the site, and one O atom has moved 1.2 Å off its site.", "At a charge of 0, DD-RSH-CAM leaves a force of 1.6 eV/Å, net of any in the perfect cell, on an atom of a localised state that misses being stable by 0.07 eV, so that state might gain up to some tenths of an eV by relaxing. With self-interaction taken out, the study in r²SCAN traps a hole 0.82 eV from the valence-band top, at a charge of 0. Methods can differ by half an eV or more on such a carrier, even on one structure."]}, "run_times": {"this_property": ["Our DFT code, r²SCAN DFPT permittivity and Born charges with their ground state (12 atoms, 100 k-points, 100-point k-mesh for the density and further k-points of its own for the field's response): 10 s on 16 vCPUs (AMD EPYC).", "Our DFT code, RPA@r²SCAN dielectric matrix at one q-point with its ground state (12 atoms, 9 k-points, 841 empty bands, 150 eV screening cutoff): 28 s on 16 vCPUs (AMD EPYC).", "Our DFT code, DD-RSH-CAM single point (12 atoms, 4×4×4 k-mesh): 33 s on 16 vCPUs (AMD EPYC).", "Our DFT code, DD-RSH-CAM's screened stand-in single point with band energies (12 atoms, 4×4×4 k-mesh, bands at 1 k-point): 39 s on 16 vCPUs (AMD EPYC).", "Our DFT code, r²SCAN single point (12 atoms, 4×4×4 k-mesh): 11 s on 4 vCPUs (Intel Xeon Platinum 8488C).", "Our DFT code, HSE06 single point with band energies (12 atoms, 4×4×4 k-mesh, bands at 1 k-point): 26 s on 16 vCPUs (AMD EPYC).", "Our DFT code, r²SCAN single point with band energies (12 atoms, 5×5×5 k-mesh, bands at 4 k-points): 8 s on 4 vCPUs (AMD EPYC 9R45).", "Our DFT code, r²SCAN DFPT Γ-point phonons, permittivity and Born charges with their ground state (12 atoms, 100 k-points, 100-point k-mesh for the density and further k-points of its own for the field's response): 86 s on 4 vCPUs (AMD EPYC 9R45).", "pydefect, finite-size charge corrections, 16 runs: 2 to 7 s each on 4 vCPUs, summing to 49 s.", "Its runs, timed or not, include those on the perfect crystal, and the semilocal search for the defect's structures."]}}